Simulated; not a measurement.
{"formula": "Cs2U2SnTe6", "space_group": "C2/m", "property": "magnetic ground state among collinear orders", "method": {"name": "r²SCAN+rVV10", "program": "dft", "known_error": "On compounds of Ce, Yb and the actinides in our tests, it told rightly whether a magnet has a net moment or is an antiferromagnet in 29 of 41, and gave moments to 30 of 43 that have no magnetic order. Its competing phases and elements may have used any of our builds. Put on one zero, their energies agreed within 0.13 meV per atom in nine of ten, but about one magnetic run in fifty ended in another state."}, "notes": ["The moments are spins alone, and a site's is that within a sphere whose radius is about 0.4 of its atom's shortest bond.", "A label such as Te1 counts that element's sites, in the structure's order.", "A partly filled 5f shell has several states in r²SCAN, and a calculation can end in one that is up to 0.1 eV per atom above the lowest, with another gap and another ranking of the magnetic orders.", "The moments on uranium are the spins alone, without the orbital moment, which opposes the spin and is usually as large or larger. The real moments on uranium, and their order, may be quite different, or they may vanish.", "Spin–orbit coupling, which is left out, splits the 5f bands of uranium, and may change the band gap markedly."], "caution": "Some of these results are doubtful; see the notes after them.", "structure": {"cell": {"a": 7.769, "b": 13.497, "c": 9.325, "beta": 105.45}, "sites": [["Cs", "4g", 0, 0.1612, 0], ["U", "4h", 0, 0.3326, 0.5], ["Sn", "2c", 0, 0, 0.5], ["Te", "4i", 0.2878, 0, 0.3085], ["Te", "8j", 0.2347, 0.1713, 0.6903]], "relaxed_in": "r²SCAN+rVV10", "starting_structure": "a calculated one from the Alexandria database"}, "values": {"magnetic_order": "ferromagnetic", "kind_of_order_is_decided_in_this_method": false, "net_moment_μB_per_formula_unit": 4.0, "magnetisation_T": 0.099, "site_moments_μB": {"U": 2.24, "Te1": -0.1, "Te2": -0.1}, "list_of_orders": [{"order": "spins opposed in 1/3 of the U–U pairs at 4.49 Å and none at 9.33 Å", "energy_meV_per_magnetic_atom": -42}, {"order": "spins opposed in 1/3 of the U–U pairs at 4.49 Å and all at 9.33 Å", "energy_meV_per_magnetic_atom": -42}, {"order": "spins opposed in none of the U–U pairs at 4.49 Å and all at 9.33 Å", "energy_meV_per_magnetic_atom": -0.2}, {"order": "parallel spins", "energy_meV_per_magnetic_atom": 0}, {"order": "spins opposed in all of the U–U pairs at 4.49 Å and all at 9.33 Å", "energy_meV_per_magnetic_atom": 43}]}, "ground_state": {"method": "r²SCAN+rVV10", "program": "dft", "energy_above_hull_meV_per_atom": 20}, "notes_on_the_results": {"notes": ["By their coarse meshes of k-points, the list's energies can be several meV off.", "The magnetic order is undecided, since the states that were compared may fill their orbitals differently. The values are for the one that ends lowest.", "This is the lowest state found from 13 collinear starts. The list's distances and energies, per U, are from rougher runs with fewer k-points, on the structure relaxed from parallel spins. With the two compared states relaxed and with the full k-points, the best other state lies 10.1 meV per U higher. The gap depends on the magnetic order: on the k-points of the final runs in r²SCAN+rVV10, an order with opposed spins at +10.1 meV per U has a gap about 0.3 eV wider than the given order's. The list leaves out further states, from +34 up.", "The rougher runs and the final ones disagree by far more than their k-points explain, so they probably reached different fillings of the orbitals. So the differences from parallel spins in the list aren't couplings of the spins, and the order is in doubt.", "Its bands and formation energy have no values with spin–orbit coupling, since the further runs for that didn't find the crystal's gap again, even without the coupling.", "The sizes of their spin moments in μB with the coupling, and in brackets without it, are: U 2.08 (2.14), net 3.83 (4.00) per formula unit.", "In r²SCAN+rVV10, a gap as narrow as this crystal's is often half the real one, or less."]}}